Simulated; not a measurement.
{"material": "amorphous Ge₃₆As₃₀Te₃₄", "nominal_atomic_percent": {"As": 30.0, "Ge": 36.0, "Te": 34.0}, "how_its_cells_were_made": "A learned potential (a NEP) cooled 6 melts of about 100 atoms (starting temperature 1200 K) at 0.7 K/ps, under 0.3 GPa, and another, PET-MAD, annealed them. VASP, in r²SCAN+rVV10 without spin, then relaxed each glass's atoms and volume at 0 K. The melts were cooled under a load, which was chosen to bring six trial glasses near their measured densities. So fast a quench leaves more disorder than a real glass has, and the composition may really crystallise or unmix.", "cell": "Number 5 of 6. One cell's values scatter about the glass's.", "atoms_in_the_cell": {"As": 30, "Ge": 36, "Te": 34}, "structure": {"method": "A learned potential's quench, last relaxed in r²SCAN+rVV10 by our DFT code.", "cubic_cell_side_angstrom": 14.321, "positions_angstrom": {"As": [[13.79, 9.45, 0.2], [13.83, 11.69, 1.21], [10.22, 11.47, 13.9], [11.25, 9.85, 10.79], [8.89, 1.29, 13.2], [7.91, 9.64, 9.07], [6.86, 1.86, 11.82], [7.36, 9.6, 13.8], [9.82, 3.78, 10.78], [3.01, 6.8, 9.07], [5.48, 3.31, 5.47], [2.12, 6.02, 11.24], [10.88, 12.23, 8.42], [4.19, 4.68, 8.93], [0.24, 4.3, 7.3], [12.1, 0.64, 0.24], [10.4, 1.47, 11.28], [3.07, 14.28, 5.51], [10.98, 8.5, 6.86], [1.43, 12.89, 0.1], [4.23, 0.45, 3.39], [7.85, 11.76, 10.33], [10.09, 11.96, 11.39], [7.72, 1.18, 8.44], [9.5, 8.21, 10.27], [5.26, 1.28, 8.99], [1.34, 6.5, 7.25], [7.6, 3.25, 9.91], [5.1, 5.34, 6.75], [0.83, 3.06, 0.46]], "Ge": [[6.32, 10.97, 12.09], [3.48, 13.22, 11.46], [1.9, 8.77, 2.53], [9.52, 10.48, 7.36], [13.43, 1.34, 5.52], [8.35, 7.8, 12.41], [12.72, 9.79, 5.66], [10.87, 3.68, 8.6], [4.04, 11.87, 5.28], [8.65, 11.33, 5.14], [2.88, 3.89, 13.48], [12.24, 7.52, 2.13], [1.35, 9.39, 12.87], [10.0, 14.18, 6.99], [14.26, 0.76, 10.68], [2.48, 13.11, 2.42], [7.66, 2.51, 6.33], [5.39, 8.25, 0.01], [6.71, 3.82, 13.32], [12.36, 12.66, 13.84], [11.52, 9.46, 13.25], [2.08, 11.16, 11.2], [6.55, 13.99, 3.93], [1.58, 11.0, 8.67], [12.63, 12.02, 6.75], [9.84, 8.26, 4.67], [0.78, 8.91, 5.95], [5.55, 10.67, 3.36], [11.91, 5.18, 5.29], [4.2, 1.68, 6.81], [3.35, 7.77, 12.83], [0.19, 0.68, 0.63], [0.17, 4.53, 2.65], [4.39, 5.32, 2.41], [2.96, 5.74, 5.59], [12.61, 1.69, 12.4]], "Te": [[6.75, 12.83, 6.31], [11.73, 13.63, 4.82], [13.22, 4.09, 13.34], [7.33, 8.98, 4.81], [6.63, 6.6, 1.51], [3.83, 7.7, 4.13], [1.56, 11.18, 4.08], [10.15, 6.01, 3.38], [12.31, 3.03, 3.65], [13.94, 9.31, 8.44], [0.02, 7.52, 11.6], [6.47, 5.99, 11.78], [8.43, 1.5, 4.03], [2.33, 1.13, 12.02], [10.45, 7.12, 13.85], [0.7, 0.59, 3.18], [11.26, 9.91, 3.15], [5.29, 13.04, 13.3], [12.01, 1.42, 8.09], [9.02, 3.64, 0.16], [14.0, 6.92, 4.15], [9.29, 4.59, 6.69], [13.62, 12.57, 11.44], [12.91, 5.18, 9.14], [4.45, 13.14, 9.01], [3.92, 10.17, 1.21], [2.25, 2.88, 8.49], [2.39, 6.2, 0.74], [4.89, 2.94, 0.69], [2.11, 3.61, 4.32], [0.55, 13.15, 7.58], [4.43, 9.57, 10.86], [7.31, 12.28, 2.14], [3.71, 10.1, 7.28]]}}, "density": {"method": "The volume that VASP's r²SCAN+rVV10 gave after the learned potential's quench.", "known_error": "It was about 4% under the measured density in 32 chalcogenide glasses and films.", "g_per_cm3": 5.2}, "thermal_conductivity": {"method": "Calculated by the harmonic theory of Allen and Feldman, in r²SCAN+rVV10 without spin, by our plane-wave PAW DFT code. That relaxed the cell's atoms again at its volume, to 0.003 eV/Å, and found its force constants by perturbation theory, at 300 eV and Γ. They were interpolated to 4×4×4 wavevectors. The long-ranged forces of the Born charges are left out in this cell, where the filled and empty levels at that k-point, which may be a defect's, lie within 0.5 eV, and the levels there are smeared by 0.05 eV. A mode's diffusivity sums its couplings to the others by the heat flux, and we gave that sum's delta function a Gaussian's standard deviation of 0.39 meV, which is four spacings of the lower half of the modes. The modes have Bose–Einstein statistics, and the structure is frozen at every temperature. Anharmonicity, the long free paths of sound waves, any electrons' heat and a film's interfaces are left out.", "known_error": "It usually reads low, and it failed its check on changes. For about 35 chalcogenide glasses and films at room temperature, it gave a median of about 0.75 of the measured value, and 0.6 to 1.15 for eight in ten. Most bulk selenides read about 0.7, as did Ge₂Sb₂Te₅, the best-measured film, while one laboratory's films and two Te-rich glasses mostly read high. It followed the changes among bulk Ge–Ga–Se glasses, but among like tellurides it did worse than assuming none. Other temperatures are unchecked, and many such glasses soften or crystallise below 600 K.", "at_300_k_w_per_m_k": 0.152, "along_x_y_and_z_at_300_k_w_per_m_k": [0.163, 0.152, 0.142], "by_temperature_w_per_m_k": {"100 K": 0.139, "150 K": 0.147, "200 K": 0.15, "250 K": 0.152, "300 K": 0.152, "400 K": 0.153, "500 K": 0.154, "600 K": 0.154}}, "run_times": ["r²SCAN+rVV10 relaxation, perturbation theory and Allen–Feldman sums in our DFT code (100 atoms): 1,013 s on 16 vCPUs (AMD EPYC)."]}